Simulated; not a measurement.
{"formula": "TiF3", "space_group": "C2/c", "property": "electronic permittivity and Born charges", "method": {"name": "HSE06 perturbation theory, with the ions held, on the structure from r²SCAN+U (U = 1.4 eV on Ti), in its magnetic order and averaged over that order's domains", "program": "dft", "known_error": "In our tests of HSE06 on 15 magnetic insulators, beside four in which it gave no value or didn't finish, the electronic permittivity was typically 6% from the measured one, and no crystal's mean error was much over 10%, except in two compounds of Eu, whose values were 20 and 51% too high."}, "notes": ["The indices and the reflectance, at normal incidence, hold well below the gap and above the vibrations, and the polarisability is by Clausius and Mossotti's relation. A single permittivity is a mean over directions, and the single index and the reflectance follow from the mean electronic permittivity. The principal indices are listed lowest first, and the birefringence is their spread.", "Tensors have x along a and y in the plane of a and b, and a Born tensor is that of the atom at its site's listed position, with a row for each direction of the field. An element's sites are numbered in the structure's order.", "The structure's stability wasn't tested in HSE06.", "The remaining notes are on the crystal's structure and ground state.", "In our tests on five chlorides and bromides, the gap in r²SCAN with a U was up to 1.5 eV too narrow. We have tested no fluoride, whose gap may be several eV too narrow.", "r²SCAN+U can choose the wrong magnetic order, or give one to a crystal that really has none.", "A U can give moments to a compound with one d electron that really has none, as it does the metal SrVO₃, and VO₂, whose ions really pair.", "With a U, an order of the d orbitals can distort a crystal far more than it really does."], "caution": "Some of these results are doubtful; see the notes after them.", "structure": {"cell": {"a": 8.957, "b": 5.312, "c": 5.487, "beta": 122.1}, "sites": [["Ti", "4c", 0.25, 0.25, 0], ["F", "4e", 0, 0.6457, 0.25], ["F", "8f", 0.2007, 0.051, 0.2444]], "relaxed_in": "r²SCAN+U (U = 1.4 eV on Ti)", "starting_structure": "a measured one from the Crystallography Open Database"}, "values": {"electronic_permittivity": 2.36, "refractive_index": 1.54, "principal_refractive_indices": [1.526, 1.534, 1.549], "birefringence": 0.023, "reflectance_below_the_gap": 0.045, "electronic_polarisability_Å3_per_formula_unit": 4.12, "electronic_permittivity_tensor": [[2.35, 0, -0.01], [0, 2.33, 0], [-0.01, 0, 2.4]], "born_charges_e": [{"site": "Ti", "mean": 3.74, "tensor": [[3.73, -0.2, -0.08], [0.51, 3.64, -0.24], [-0.16, -0.25, 3.86]]}, {"site": "F1", "mean": -1.23, "tensor": [[-1.77, 0, -0.86], [0, -0.66, 0], [-0.82, 0, -1.26]]}, {"site": "F2", "mean": -1.26, "tensor": [[-0.98, -0.48, 0.47], [-0.52, -1.49, 0.74], [0.49, 0.74, -1.3]]}]}, "ground_state": {"method": "r²SCAN+U", "program": "dft", "energy_above_hull_meV_per_atom": 0, "magnetic_order": "ferromagnetic"}, "notes_on_the_results": {"notes": ["Where the gap without exact exchange is narrow or closed, as it is here, HSE06's electronic permittivity can be far off.", "The remaining notes are on the crystal's structure and ground state.", "The crystal's relaxation began in space group R-3c with 8 atoms in the primitive cell, and didn't keep that symmetry."]}, "run_times": {"this_property": ["HSE06 single point (8 atoms, 80 k-points, spin-polarised): 12 min on 16 vCPUs (AMD EPYC).", "HSE06 DFPT permittivity and Born charges with their ground state (8 atoms, 80 k-points, spin-polarised): 27 min on 16 vCPUs (AMD EPYC).", "Together these used 10 vCPU-hours."]}}